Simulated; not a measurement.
{"formula": "Li2TaNbO6", "space_group": "R3", "property": "vacancy", "of": {"defect": "Ta vacancy", "charge": 0}, "method": {"name": "r²SCAN supercell, relaxed in a fixed cell", "program": "dft", "known_error": "In 25 pure metals the vacancy's energy was 0.3 eV from the measured one on average and up to 1.1 eV off, and five vacancies other than O's in compounds with a gap were 0.2 to 1.1 eV too low; no alloy or metallic compound was checked, and of magnetic compounds only two oxides, whose O vacancies were 0.3 and 0.9 eV too high."}, "notes": ["It is in a supercell of 80 atoms that repeats every 10.3 Å.", "In the compound the chemical potential of Ta is at most its element's, and wherever it is lower, the vacancy costs less by as much.", "Only the neutral defect was calculated, though in a crystal with a gap a charged one may cost less.", "The values leave out spin–orbit coupling.", "The remaining notes are on the crystal's structure and ground state.", "In a wide-gap oxide of Ti, V, Nb, Ta, Mo or W, the gap in r²SCAN is typically 0 to 15% below the measured edge of absorption, by our tests."], "values": {"formation_energy_with_its_atom_put_in_its_element_eV": 14.6, "the_same_with_no_atom_moved_eV": 20.43, "element_as": "bcc Ta (space group Im-3m)", "change_of_net_moment_muB": 1.0}, "structure": {"cell": {"a": 5.136, "c": 13.84}, "sites": [["Li", "3a", 0, 0, 0], ["Li", "3a", 0, 0, 0.4965], ["Ta", "3a", 0, 0, 0.7152], ["Nb", "3a", 0, 0, 0.2159], ["O", "9b", 0.0456, 0.3437, 0.7814], ["O", "9b", 0.0466, 0.7029, 0.2817]], "relaxed_in": "r²SCAN", "starting_structure": "an ordered model of a disordered alloy, made by putting other elements into a structure from the Materials Project or the Crystallography Open Database and relaxing it with the learned potential PET-OMat"}, "ground_state": {"method": "r²SCAN", "program": "dft", "energy_above_hull_meV_per_atom": 2, "magnetic_order": "none"}, "notes_on_the_results": {"notes": ["Relaxing moves the nearest atoms: 6 O by between 0.94 Å inwards and 0.18 Å outwards. That counts only the distance from the site, and the whole move is up to 1.82 Å. The distances that shorten by 0.4 Å or more, to under 3.6 Å, are 2 O–O from 2.88 to 1.35 Å, 1 Nb–O from 4.62 to 3.26 Å, 1 Nb–O from 3.84 to 3.36 Å, 1 Li–O from 3.45 to 2.97 Å, 1 Li–O from 4.59 to 3.00 Å, 1 Li–O from 4.68 to 3.20 Å and 7 more, which may include new bonds.", "The crystal's gap in r²SCAN is 4.07 eV, and the vacancy leaves 1.0 electrons in it, about 0.4 eV above the valence band, and 1.0 empty states in it, about 2.1 eV above the valence band.", "A learned potential (PET-OMat) gave DFT its first guess. It also pushed the atoms around this vacancy to look for other minima, and found six low ones, of which DFT took the three lowest. One of those led DFT to the form that counts. Such a search can miss a still lower one. Six further starting structures for DFT had a new bond or two between the vacancy's anions. Those gave no clearly lower form. Also relaxed: the same site from another pushed guess, 0.69 eV higher (its largest move is O's 1.74 Å and its shortest new contact is O–O at 1.31 Å); the same site from a starting structure with bonded anions, 0.71 eV higher (its largest move is O's 1.84 Å and its shortest new contact is O–O at 1.30 Å); the same site from a starting structure with bonded anions, 1.11 eV higher (its largest move is O's 1.75 Å and its shortest new contact is O–O at 1.31 Å); the same site from a starting structure with bonded anions, 2.40 eV higher; the same site from a starting structure with bonded anions, 3.04 eV higher; the same site from the undistorted crystal, 4.42 eV higher."]}, "run_times": {"this_property": ["The learned potential PET-OMat, relaxations of a supercell with a vacancy (79 atoms, 1 defect position): 2.5 min on 16 vCPUs (Intel Xeon).", "r²SCAN relaxation in a fixed cell, 21 runs (2×2×2 k-mesh): from 33 s (79 atoms, spin-polarised, 7 steps) to 1.7 min (79 atoms, 20 steps) on 16 vCPUs (AMD EPYC), summing to 25 min.", "r²SCAN single point, 22 runs (79 atoms, spin-polarised): from 18 s (2×2×2 k-mesh) to 87 s (25 k-points) on 16 vCPUs (AMD EPYC), summing to 14 min.", "r²SCAN single point (10 atoms, 200 k-points): 12 s on 4 vCPUs (AMD EPYC).", "Together these used 11 vCPU-hours.", "Its runs, timed or not, include those on the perfect crystal, but not any shared ones behind its element's energy."]}}